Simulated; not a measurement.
{"formula": "Ho2Co3Si5", "space_group": "C2/c", "property": "relaxed structure and formation energy", "method": {"name": "r²SCAN", "program": "our DFT code", "known_error": "On magnetic metals in our tests, it missed measured formation enthalpies by 0.08 eV per atom and volumes by 2% on average. Its competing phases and elements may have used one too. Put on one zero, their energies agreed within 0.13 meV per atom in nine of ten, but about one magnetic run in fifty ended in another state."}, "notes": ["A learned potential took the relaxation's first steps, and DFT finished it. No distortion of lower symmetry was looked for, except any that an order of spins or orbitals brings, so the crystal may be unstable against one.", "The hull is built from a list of measured and predicted phases of these elements, in the same method. Most of those were relaxed by a learned potential and then loosely by DFT, which in a few left the potential's cell as it was.", "The states at the Fermi level are averaged over about 0.1 eV.", "A label such as Co1 counts that element's sites, in the structure's order.", "The formation energy is relative to hcp Ho (taken without spin, though weak 5d moments would lower it by about 20 meV per atom), ferromagnetic fcc Co (lower in r²SCAN than its usual form) and diamond Si.", "Ho is calculated as trivalent, with its 4f electrons held in the core, so their moment and levels are left out. Its PAW file is pslibrary's, regenerated with an added f projector that was set by agreement with VASP.", "Holding 4f in the core leaves false steps in formation energy from one lanthanide to the next. The energy above the hull mostly cancels these steps. r²SCAN puts the magnetic metals Cr, Fe and Co too low in energy beside many of their compounds, so one that has been made can seem unstable, most of all where that element is among its competing phases. In our tests, the formation energies of CoSb, Co₂P, Zr₂Co, HfCo₂, FeGe, FeSi and Cr₃Si lay about 0.1 to 0.2 eV per atom above measured ones, but those of Pt's alloys with Cr or Fe (CrPt₃, FePt, FePt₃ and Fe₃Pt) lay about as far below. A frozen 4f shell overstates the lanthanides' contraction. In our r²SCAN tests against measured cells, insulators' volumes were typically 2% too large with Pr or Nd and 1 to 2% too small with Dy to Tm, against 0.5% too large with Y, La or Lu.", "r²SCAN can give a metal moments that are too large, or that the real one lacks, and can choose the wrong order."], "caution": "Some of these results are doubtful; see the notes after them.", "structure": {"cell": {"a": 10.65, "b": 11.324, "c": 5.459, "beta": 118.66}, "sites": [["Ho", "8f", 0.2336, 0.1358, 0.2355], ["Co", "4e", 0, 0.5039, 0.25], ["Co", "8f", 0.0992, 0.1382, 0.6273], ["Si", "4e", 0, 0.0118, 0.25], ["Si", "4e", 0, 0.2693, 0.25], ["Si", "4e", 0, 0.715, 0.25], ["Si", "8f", 0.1623, 0.4007, 0.1646]], "relaxed_in": "r²SCAN", "before_relaxation": {"source": "a calculated one from the Materials Project", "space_group": "Ibam", "cell": {"a": 9.412, "b": 11.204, "c": 5.495}, "sites": [["Ho", "8j", 0.2338, 0.366, 0], ["Co", "4a", 0, 0, 0.25], ["Co", "8j", 0.1081, 0.6382, 0], ["Si", "4b", 0.5, 0, 0.25], ["Si", "8g", 0, 0.2265, 0.25], ["Si", "8j", 0.1579, 0.1003, 0]]}}, "values": {"formation_energy_eV_per_atom": -0.73, "energy_above_hull_meV_per_atom": 0, "band_gap_eV": 0.0, "states_at_fermi_level_per_eV_per_atom": 0.38, "unenhanced_sommerfeld_coefficient_mJ_per_K2_per_mol_of_atoms": 0.89, "density_g_per_cm3": 7.44, "volume_Å3_per_atom": 14.44, "magnetic_order_without_4f_moments": "ferromagnetic", "kind_of_order_is_decided_in_this_method": false, "net_moment_without_4f_moments_μB_per_formula_unit": 0.69, "dimensions_of_bonding": 3, "is_polar": false, "nearest_neighbours_Å": {"Co–Si": 2.24, "Ho–Si": 2.83}, "neighbours": {"Ho": "10 Si at 2.83 to 3.12 Å and 5 Co at 2.92 to 3.17 Å", "Co1": "6 Si at 2.31 to 2.66 Å, 2 Co at 2.73 Å and 2 Ho at 3.17 Å", "Co2": "5 Si at 2.24 to 2.34 Å, 4 Ho at 2.92 to 3.12 Å and 1 Co at 3.00 Å", "Si1": "4 Co (2 at 2.26 and 2 at 2.31 Å), 3 Si (2 at 2.74 and 1 at 2.92 Å) and 4 Ho (2 at 2.89 and 2 at 3.11 Å)", "Si2": "3 Co (2 at 2.34 and 1 at 2.66 Å), 4 Si (2 at 2.49 and 2 at 2.74 Å) and 4 Ho (2 at 2.94 and 2 at 3.07 Å) [1 more Si at 2.92 Å]", "Si3": "3 Co (2 at 2.24 and 1 at 2.39 Å), 4 Si (2 at 2.46 and 2 at 2.74 Å) and 4 Ho (2 at 2.94 and 2 at 3.12 Å)", "Si4": "3 Co (1 at 2.27, 1 at 2.31 and 1 at 2.35 Å), 2 Si at 2.46 and 2.49 Å and 4 Ho at 2.83 to 3.07 Å"}, "shortest_distances_of_other_pairs_Å": {"Ho–Ho": 3.77}, "lowest_mixture_of_other_formulas": [{"formula": "HoCoSi2", "space_group": "Cmcm", "share_of_atoms": 0.6, "formation_energy_eV_per_atom": -0.761, "structure_is_from": "the Materials Project"}, {"formula": "HoCo2Si2", "space_group": "I4/mmm", "share_of_atoms": 0.25, "formation_energy_eV_per_atom": -0.777, "structure_is_from": "the Materials Project"}, {"formula": "CoSi2", "space_group": "Fm-3m", "share_of_atoms": 0.15, "formation_energy_eV_per_atom": -0.401, "structure_is_from": "the Materials Project"}], "energy_above_that_mixture_meV_per_atom": -18}, "notes_on_the_results": {"notes": ["The crystal's relaxation began in space group Ibam with 20 atoms in the primitive cell, and didn't keep that symmetry.", "Another structure of this formula, one from the Materials Project in space group Ibam, lies 5 meV per atom above the crystal, which counts as a tie, and has nearly the same volume.", "The relaxed crystal is itself among the listed phases, one built by analogy with a form of Dy₂Co₃Si₅.", "The magnetic order is undecided, since an order that lay near or below parallel spins in rougher runs has no final run on this structure."]}, "run_times": {"relaxation_and_ground_state": ["The learned potential PET-OMat, first guess at the structure, which DFT may not use (20 atoms): 11 s on 4 vCPUs (AMD EPYC).", "Our DFT code, r²SCAN single point (20 atoms, 45 k-points, spin-polarised): 23 s on 4 vCPUs (AMD EPYC).", "Our DFT code, r²SCAN single point, 14 runs: from 8 s (20 atoms, 192 k-points, light settings) to 4.0 min (80 atoms, 96 k-points, spin-polarised) on 16 vCPUs (AMD EPYC), summing to 18 min.", "Our DFT code, r²SCAN relaxation, 5 runs (spin-polarised): from 29 s (20 atoms, 144 k-points, 5 steps) to 6.3 min (40 atoms, 96 k-points, 8 steps) on 16 vCPUs (AMD EPYC), summing to 17 min.", "Our DFT code, r²SCAN single point, 3 runs (spin-polarised, light settings): from 2.0 min (20 atoms, 192 k-points) to 4.5 min (40 atoms, 96 k-points) on 16 vCPUs (AMD EPYC), summing to 11 min.", "Our DFT code, r²SCAN single point with band energies (20 atoms, 360 k-points, bands at 454 k-points, spin-polarised): 2.4 min on 16 vCPUs (AMD EPYC).", "Together these used 13 vCPU-hours."]}}